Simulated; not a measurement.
{"formula": "Mg2CoSn2", "space_group": "C2/c", "property": "relaxed structure and formation energy", "method": {"name": "r²SCAN", "program": "dft", "known_error": "On magnetic metals in our tests, it missed measured formation enthalpies by 0.08 eV per atom and volumes by 2% on average. Its competing phases and elements may have used any of our builds. Put on one zero, their energies agreed within 0.13 meV per atom in nine of ten, but about one magnetic run in fifty ended in another state."}, "notes": ["A learned potential took the relaxation's first steps, and DFT finished it. No distortion of lower symmetry was looked for, except any that an order of spins or orbitals brings, so the crystal may be unstable against one.", "The values with spin–orbit coupling rest on a further run, with no atom moved and the spins started along c. All the others leave it out.", "The hull is built from a list of measured and predicted phases of these elements, in the same method. Most of those were relaxed by a learned potential and then loosely by DFT, which in a few left the potential's cell as it was.", "In our tests the cohesive energies of 22 transition metals missed by 0.4 eV per atom on average, and a compound carries its elements' errors in proportion.", "The states at the Fermi level are averaged over about 0.1 eV.", "The formation energy is relative to hcp Mg, ferromagnetic fcc Co (lower in r²SCAN than its usual form) and grey Sn.", "Our list of phases has no other structure of this formula, so none was compared.", "r²SCAN puts the magnetic metals Cr, Fe and Co too low in energy beside many of their compounds, so one that has been made can seem unstable, most of all where that element is among its competing phases. In our tests, the formation energies of CoSb, Co₂P, Zr₂Co, HfCo₂, FeGe, FeSi and Cr₃Si lay about 0.1 to 0.2 eV per atom above measured ones, but those of Pt's alloys with Cr or Fe (CrPt₃, FePt, FePt₃ and Fe₃Pt) lay about as far below. r²SCAN puts grey tin, the reference for Sn, about 0.1 eV per atom too far below white tin, the metal (against the real difference in Mehl et al., arXiv:2010.07168). So a metal's formation energy can be about 0.1 eV too high for each Sn atom, as our fit to measured intermetallics also finds, with a wide scatter. That changes its energy above the hull only where elemental Sn is a competing phase.", "r²SCAN can give a metal moments that are too large, or that the real one lacks, and can choose the wrong order."], "structure": {"cell": {"a": 6.078, "b": 6.139, "c": 11.818, "beta": 99.2}, "sites": [["Mg", "8f", 0.2119, 0.0661, 0.1026], ["Co", "4e", 0, 0.3189, 0.25], ["Sn", "8f", 0.2311, 0.4448, 0.6409]], "relaxed_in": "r²SCAN", "before_relaxation": {"source": "a calculated one from the Alexandria database", "space_group": "I4_1/amd", "origin_choice": 2, "cell": {"a": 4.315, "c": 22.893}, "sites": [["Mg", "8e", 0, 0.25, 0.1996], ["Co", "4a", 0, 0.75, 0.125], ["Sn", "8e", 0, 0.25, 0.0673]]}}, "values": {"formation_energy_eV_per_atom": -0.007, "energy_above_hull_meV_per_atom": 149, "cohesive_energy_eV_per_atom": 2.94, "band_gap_eV": 0.0, "states_at_fermi_level_per_eV_per_atom": 0.51, "unenhanced_sommerfeld_coefficient_mJ_per_K2_per_mol_of_atoms": 1.19, "density_g_per_cm3": 5.26, "volume_Å3_per_atom": 21.77, "magnetic_order": "antiferromagnetic", "kind_of_order_is_decided_in_this_method": true, "net_moment_μB_per_formula_unit": 0.0, "formation_energy_with_spin_orbit_eV_per_atom": -0.008, "band_gap_with_spin_orbit_eV": 0.0, "states_at_fermi_level_with_spin_orbit_per_eV_per_atom": 0.51, "dimensions_of_bonding": 3, "is_polar": false, "nearest_neighbours_Å": {"Co–Sn": 2.51, "Mg–Co": 2.73}, "neighbours": {"Mg": "2 Co at 2.73 and 2.80 Å, 6 Sn at 3.00 to 3.17 Å and 2 Mg at 3.34 and 3.40 Å", "Co": "4 Sn at 2.51 Å and 4 Mg (2 at 2.73 and 2 at 2.80 Å)", "Sn": "2 Co at 2.51 Å (119° apart) and 6 Mg at 3.00 to 3.17 Å"}, "shortest_distances_of_other_pairs_Å": {"Sn–Sn": 3.83}, "lowest_mixture_of_other_formulas": [{"formula": "Mg2Sn", "space_group": "Fm-3m", "share_of_atoms": 0.6, "formation_energy_eV_per_atom": -0.26, "structure_is_from": "the Materials Project"}, {"formula": "Co", "share_of_atoms": 0.2}, {"formula": "Sn", "share_of_atoms": 0.2}], "energy_above_that_mixture_meV_per_atom": 149}, "notes_on_the_results": {"notes": ["The crystal's relaxation began in space group I4_1/amd with 10 atoms in the primitive cell, and didn't keep that symmetry."]}, "run_times": {"relaxation_and_ground_state": ["The learned potential PET-OMat, first guess at the structure, which DFT may not use (10 atoms): 12 s on 4 vCPUs (AMD EPYC).", "r²SCAN single point, 11 runs (10 atoms): from 11 s (243 k-points, light settings) to 46 s (392 k-points, spin-polarised, light settings) on 4 vCPUs (Intel Xeon), summing to 5.9 min.", "r²SCAN single point, 19 runs (spin-polarised): from 10 s (20 atoms, 128 k-points, light settings) to 4.1 min (20 atoms, 256 k-points) on 16 vCPUs, summing to 21 min.", "r²SCAN relaxation, 10 runs (spin-polarised): from 10 s (10 atoms, 243 k-points, 5 steps) to 3.2 min (20 atoms, 100 k-points, 12 steps) on 16 vCPUs, summing to 10 min.", "r²SCAN single point with band energies (20 atoms, 256 k-points, bands at 189 k-points, spin-polarised): 6.5 min on 16 vCPUs (Intel Xeon).", "r²SCAN single point with density of states (20 atoms, 60 k-points, 480-point k-mesh for the density of states, spin-polarised): 52 s on 16 vCPUs (Intel Xeon).", "r²SCAN+SOC single point with density of states (20 atoms, 60 k-points, 480-point k-mesh for the density of states): 2.0 min on 16 vCPUs (AMD EPYC).", "Together these used 11 vCPU-hours."]}}